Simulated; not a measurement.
{"material": "amorphous Bi₃₅Ti₂₄Al₁₀Te₃₁ oxide", "family": "optical oxide films and glasses", "design": {"base": "Bi", "second": "Ti", "second_percent": 24, "third": "Te", "third_percent": 31, "fourth": "Al", "fourth_percent": 10}, "nominal_atomic_percent": {"Al": 3.6, "Bi": 12.61, "O": 63.96, "Te": 11.17, "Ti": 8.65}, "method": "One cell of this glass, which learned potentials quenched from the melt and DFT then relaxed. One cell's values scatter about the glass's. Springs kept the hot anions from pairing. So fast a quench leaves more disorder than a real glass has, and the composition may really crystallise or unmix. VASP then calculated the cells in r²SCAN+rVV10 at one k-point, without spin. A cell counts as relaxed if no force is over 0.15 eV/Å. A learned potential proposes how the ions follow a strain or a field, and directions in which it slides are pinned. That can leave one cell's modulus a fifth too high. The moduli are Voigt's averages, an upper bound. Neighbours are counted within 1.32 times the cation's usual distance to its three nearest anions, and their means are over the cations. The mean bond length averages each kind of bond's median. The formation energy is from the elements' crystals and molecules, whose runs had their own cutoff and k-meshes, with no correction. The electrons' responses are plain r²SCAN's. ε∞ and the Born charges are from our DFT code, by perturbation theory on a 3×3×3 mesh, and the ions' part of κ from its r²SCAN+rVV10 forces at one k-point. For the charges and the ions' part, our DFT code first relaxed each cell's atoms and volume again, in r²SCAN+rVV10. ε∞, the other values and any relaxed structure shown are of the cells as VASP had relaxed them. The spectrum is VASP's, of independent electrons on a 2×2×2 mesh, with the empty bands raised by HSE06's shift. Tauc's line is fitted where α is 30,000 to 200,000 per cm, and no gap is given where it ends well below the cells' lowest transitions. The index is at 633 nm, from our DFT code's ε∞, with that spectrum's dispersion.", "check_against_measurements": {"summary": "Against measurements on dense films and bulk glasses of oxides and oxynitrides, this method's mean error, and its root-mean-square error in a change, were: density 1% low and 5% (45 cases); Young's modulus 18% low and 21% (29 cases); index 1% high and 3% (34 cases); dielectric constant κ 3% low and 37% (76 cases); Tauc gap 13% low and 23% (31 cases, and 1 with no value). Over amorphous materials of all sorts, they were 1% high and 2% for 50 bond lengths, and 1% high and 13% for 53 coordination numbers. No formation energy or thermal conductivity was compared. Those cases had ε∞, the Born charges and the forces from VASP, so the index and κ with our DFT code's haven't been compared with measurements.", "properties": {"density": {"bar": "met", "least_change_taken_as_resolved": "12%"}, "Young's modulus": {"bar": "missed, with an error in a change of 21% (23% among films), against a bar of 11% and 64% for predicting no change", "least_change_taken_as_resolved": "26%"}, "refractive index": {"bar": "missed, with an error in a change of 4.1% among films, against a bar of 3.5% and 19% for predicting no change", "least_change_taken_as_resolved": "7%"}, "dielectric constant κ": {"bar": "missed, with an error in a change of 37% (45% among films), against a bar of 15% and 90% for predicting no change", "least_change_taken_as_resolved": "57%"}, "Tauc gap": {"bar": "missed, with an error in a change of 23%, against a bar of 9% and 39% for predicting no change", "least_change_taken_as_resolved": "26%"}, "mean bond length": {"bar": "missed, with an error in a change of 2.7% among films, against a bar of 2% and 22% for predicting no change", "least_change_taken_as_resolved": "4%"}, "mean coordination number": {"bar": "missed, with an error in a change of 13% (15% among films), against a bar of 10% and 69% for predicting no change", "least_change_taken_as_resolved": "17%"}}}, "atoms_in_the_cell": {"Al": 4, "Bi": 12, "O": 64, "Te": 11, "Ti": 9}, "density_g_per_cm3": 6.023, "youngs_modulus_gpa": 56.975, "mean_coordination": 4.972, "mean_bond_length_angstrom": 2.082, "formation_energy_ev_per_atom": -1.985, "static_dielectric_constant": 21.61, "refractive_index": 2.215, "tauc_gap_ev": 3.832, "bulk_modulus_gpa": 41.409, "shear_modulus_gpa": 22.419, "electronic_dielectric_constant": 4.635, "hse06_gap_between_levels_at_gamma_ev": 3.931, "failures": [], "structure_from_the_learned_potential": {"cubic_cell_side_angstrom": 11.507, "positions_angstrom": {"Al": [[10.074, 0.18, 10.701], [10.652, 3.917, 2.873], [11.222, 5.531, 0.453], [6.12, 3.724, 6.15]], "Bi": [[1.256, 10.261, 8.615], [1.846, 6.618, 2.447], [2.79, 0.832, 5.0], [4.141, 3.696, 2.811], [5.255, 9.463, 5.066], [8.53, 8.621, 11.104], [1.647, 11.432, 1.111], [9.103, 10.26, 7.89], [4.859, 6.65, 0.187], [7.415, 7.156, 6.598], [2.732, 3.336, 7.881], [10.439, 6.57, 8.101]], "O": [[5.616, 1.728, 3.095], [4.171, 10.323, 9.975], [2.624, 10.248, 4.412], [2.914, 5.315, 6.535], [10.629, 10.868, 2.748], [1.358, 8.123, 9.256], [4.581, 5.861, 2.951], [6.274, 3.987, 1.963], [2.702, 7.543, 4.804], [9.78, 10.058, 10.13], [2.024, 5.27, 9.02], [11.322, 0.47, 0.386], [7.223, 9.069, 5.81], [8.976, 4.555, 2.794], [10.163, 2.083, 6.824], [5.796, 8.592, 0.022], [1.546, 3.13, 6.01], [7.768, 6.481, 4.266], [0.322, 4.061, 11.185], [8.293, 1.081, 2.944], [8.898, 0.903, 0.266], [10.655, 4.099, 4.636], [5.54, 10.446, 7.607], [9.56, 6.283, 6.11], [2.713, 0.794, 10.984], [2.516, 9.426, 7.004], [10.339, 0.902, 9.138], [7.727, 3.985, 5.471], [10.238, 8.561, 1.053], [0.9, 6.957, 6.998], [2.473, 4.903, 3.951], [8.581, 5.086, 8.533], [7.88, 9.844, 1.234], [5.619, 8.441, 2.854], [5.304, 11.246, 0.766], [0.823, 6.866, 0.254], [6.399, 10.611, 3.457], [11.08, 9.58, 7.629], [3.24, 1.132, 7.056], [1.468, 9.826, 11.214], [11.31, 4.525, 7.372], [5.0, 1.249, 9.159], [9.538, 11.119, 5.617], [2.889, 4.876, 0.99], [8.757, 8.129, 8.065], [3.52, 7.333, 10.147], [4.949, 0.193, 5.357], [5.915, 4.81, 7.537], [6.387, 6.052, 10.025], [9.503, 5.743, 0.26], [6.105, 2.101, 6.78], [0.345, 8.358, 3.238], [7.164, 10.076, 9.772], [7.076, 6.518, 1.629], [3.148, 7.951, 1.12], [10.693, 2.306, 2.326], [5.339, 6.893, 5.155], [1.032, 2.308, 8.705], [0.819, 0.205, 5.926], [4.985, 2.378, 0.13], [4.841, 4.111, 5.002], [1.956, 2.388, 1.522], [0.063, 5.183, 2.151], [7.748, 3.676, 0.0]], "Te": [[10.714, 2.728, 8.555], [6.933, 4.476, 9.167], [0.781, 4.866, 5.706], [6.818, 0.805, 4.205], [5.549, 9.303, 9.224], [2.108, 3.435, 11.484], [1.544, 8.966, 5.392], [2.529, 6.902, 8.204], [6.659, 2.338, 1.04], [10.121, 9.017, 2.844], [10.709, 0.993, 5.311]], "Ti": [[6.144, 6.796, 3.308], [2.036, 8.111, 11.159], [9.793, 0.855, 1.847], [3.824, 5.797, 5.005], [8.88, 5.079, 4.761], [4.457, 0.578, 10.792], [6.123, 9.792, 1.491], [5.061, 0.763, 7.392], [8.108, 5.083, 1.213]]}}, "structure_relaxed_by_dft": {"cubic_cell_side_angstrom": 11.47, "positions_angstrom": {"Al": [[10.003, 0.212, 10.577], [10.592, 3.912, 2.859], [11.176, 5.542, 0.458], [6.067, 3.71, 6.134]], "Bi": [[0.915, 10.096, 8.616], [1.808, 6.642, 2.465], [2.815, 0.78, 5.012], [4.108, 3.675, 2.763], [5.4, 9.438, 5.184], [8.54, 8.609, 11.031], [1.652, 11.457, 1.021], [8.793, 10.075, 7.691], [4.849, 6.634, 0.242], [7.41, 6.929, 6.802], [2.719, 3.329, 7.828], [10.56, 6.845, 8.057]], "O": [[5.604, 1.675, 3.059], [4.193, 10.296, 9.951], [2.78, 10.143, 4.551], [2.884, 5.263, 6.505], [10.658, 10.823, 2.7], [1.258, 7.979, 9.227], [4.592, 5.836, 2.941], [6.265, 3.961, 1.938], [2.767, 7.499, 4.834], [9.84, 10.021, 10.03], [2.122, 5.266, 9.033], [11.264, 0.514, 0.304], [7.397, 9.011, 6.067], [8.922, 4.542, 2.765], [10.184, 2.15, 6.726], [5.806, 8.581, 0.003], [1.543, 3.08, 5.928], [7.837, 6.565, 4.141], [0.325, 4.082, 11.142], [8.31, 1.087, 2.908], [8.85, 0.912, 0.226], [10.593, 4.121, 4.62], [5.526, 10.382, 7.586], [9.504, 6.362, 6.13], [2.722, 0.835, 10.843], [2.427, 9.387, 7.117], [10.245, 0.96, 9.026], [7.634, 4.161, 5.469], [10.22, 8.537, 1.062], [1.01, 6.989, 6.916], [2.496, 4.888, 3.912], [8.309, 5.104, 8.434], [7.864, 9.857, 1.22], [5.603, 8.427, 2.859], [5.253, 11.202, 0.799], [0.836, 6.863, 0.278], [6.509, 10.553, 3.519], [10.791, 9.095, 7.511], [3.289, 1.137, 7.051], [1.452, 9.846, 11.026], [11.369, 4.574, 7.35], [5.094, 1.238, 9.138], [9.522, 11.107, 5.621], [2.889, 4.861, 0.965], [8.518, 7.993, 8.342], [3.497, 7.393, 10.128], [5.016, 0.188, 5.355], [5.701, 4.724, 7.548], [6.174, 5.921, 10.008], [9.459, 5.762, 0.246], [6.167, 2.092, 6.765], [0.295, 8.27, 3.262], [7.152, 10.103, 9.731], [7.0, 6.498, 1.558], [3.093, 8.048, 1.158], [10.685, 2.304, 2.304], [5.4, 6.813, 5.145], [0.989, 2.346, 8.685], [0.817, 0.147, 5.969], [4.982, 2.375, 0.118], [4.785, 4.027, 4.977], [1.951, 2.372, 1.432], [0.049, 5.185, 2.155], [7.725, 3.655, 11.441]], "Te": [[10.649, 2.777, 8.48], [6.767, 4.366, 9.144], [0.792, 4.831, 5.665], [6.848, 0.835, 4.175], [5.554, 9.252, 9.243], [2.106, 3.463, 11.384], [1.599, 8.884, 5.454], [2.595, 6.882, 8.211], [6.657, 2.323, 1.012], [10.077, 9.001, 2.842], [10.723, 0.98, 5.289]], "Ti": [[6.149, 6.789, 3.312], [2.037, 8.124, 11.143], [9.794, 0.853, 1.786], [3.839, 5.75, 4.982], [8.854, 5.171, 4.728], [4.469, 0.583, 10.745], [6.123, 9.773, 1.514], [5.101, 0.765, 7.375], [8.066, 5.076, 1.187]]}}, "run_times": ["r²SCAN response to a field in our DFT code, 8 runs (97 to 100 atoms): 32 to 43 s each on one H100.", "r²SCAN+rVV10 relaxation in our DFT code, 4 runs (97 to 100 atoms): 219 to 537 s each on 8 vCPUs (Intel Xeon).", "r²SCAN+rVV10 force constants in our DFT code, along moves proposed by the learned potential PET-MAD-S 1.6, 4 runs (97 to 100 atoms): 151 to 431 s each on 8 vCPUs (AMD EPYC, Intel Xeon)."]}